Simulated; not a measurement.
{"series": "Lone atoms going under Ta(110)", "what_changes": "the guest", "about": "These values are gathered from the members' own records, and the series may have further members that aren't given here. A pair of members is compared in the methods that have both. The methods disagree on it if two put it in opposite orders, each by more than any stated margin, and it's otherwise too close to tell if one is within that margin. Signs are counted likewise. A percentage is null where the mean size is within the margin. Agreement between methods doesn't show that they're right.", "quantities": [{"quantity": "the shallow state's energy over that on the face, in eV", "methods_and_checks": ["Plane-wave PAW DFT in VASP 6.6.1, with its usual datasets at 450 eV. rev-vdW-DF2 made the structures, from the proposals of the learned potential PET-MAD. RPBE, BEEF-vdW and r²SCAN+rVV10 are single points on those, with all lengths scaled to each one's own lattice. The face is an ideal one, in a small cell with no other defect, and energies are electronic unless they say otherwise. The shallow zone is the first 2 to 3 Å under the face, and the deep one the next as many. The values are for one atom going under, while any others stay on the face. Our check against measurements, mostly quoted ones, had only lone atoms in pure metals, with no halogen and only two on a lattice site. It added the interstitials' zero-point energies. For the deepest H's energy against the enthalpy of solution in the bulk, in 14 cases (H), rev-vdW-DF2 was off by a mean 0.11 eV (24% of their mean size), and by 21% in the changes between them, which met our mark. The first figure is 42% in RPBE, 52% in BEEF-vdW and 23% in r²SCAN+rVV10. For the face's state against the deepest, beside the enthalpy of segregation, in 15 cases (C, S, Si and H), rev-vdW-DF2 was off by a mean 0.29 eV (23% of their mean size), and by 56% in the changes between them, which missed our mark. The first figure is 25% in RPBE, 25% in BEEF-vdW and 30% in r²SCAN+rVV10. Those on a lattice site were off by 0.70 eV (50%) and 0.75 eV (79%), against measurements that we had marked beforehand as weak. For the barriers against measured ones, most of which are of diffusion in the bulk and were set beside the inner hop's, in 15 cases (C, H, N and O), rev-vdW-DF2 was off by a mean 0.24 eV (18% of their mean size), and by 34% in the changes between them, which missed our mark. The first figure is 17% in RPBE, 19% in BEEF-vdW and 19% in r²SCAN+rVV10."], "members": [{"member": "B", "rev-vdW-DF2": -0.07, "RPBE": -0.03, "BEEF-vdW": -0.06, "r²SCAN+rVV10": -0.06}, {"member": "C", "rev-vdW-DF2": 0.04, "RPBE": 0.15, "BEEF-vdW": 0.12, "r²SCAN+rVV10": 0.08}, {"member": "N", "rev-vdW-DF2": 0.6, "RPBE": 0.75, "BEEF-vdW": 0.73, "r²SCAN+rVV10": 0.64}, {"member": "O", "rev-vdW-DF2": 1.81, "RPBE": 2.07, "BEEF-vdW": 2.04, "r²SCAN+rVV10": 1.8}, {"member": "S", "note": "The shallow state has one of the film's atoms 1.2 Å off its site, so its energy includes that rearrangement.", "rev-vdW-DF2": 3.11, "RPBE": 3.15, "BEEF-vdW": 3.26, "r²SCAN+rVV10": 3.09}, {"member": "Cl", "note": "The shallow state has one of the film's atoms 1.3 Å off its site, so its energy includes that rearrangement.", "rev-vdW-DF2": 4.91, "RPBE": 5.03, "BEEF-vdW": 5.16, "r²SCAN+rVV10": 4.98}], "agreement": {"margin": 0.05, "all methods": {"on_each_member's_sign": {"agree": 4, "disagree": 0, "too_close_to_tell": 2}, "on_each_pair's_order": {"agree": 15, "disagree": 0}}, "RPBE against rev-vdW-DF2": {"on_each_member's_sign": {"agree": 4, "disagree": 0, "too_close_to_tell": 2}, "on_each_pair's_order": {"agree": 15, "disagree": 0}, "mean_difference": 0.12, "mean_absolute_difference_as_percent_of_the_mean_size": 6.8, "mean_absolute_difference_in_changes_between_members_as_percent_of_their_mean_size": 4.1}, "BEEF-vdW against rev-vdW-DF2": {"on_each_member's_sign": {"agree": 5, "disagree": 0, "too_close_to_tell": 1}, "on_each_pair's_order": {"agree": 15, "disagree": 0}, "mean_difference": 0.142, "mean_absolute_difference_as_percent_of_the_mean_size": 8.1, "mean_absolute_difference_in_changes_between_members_as_percent_of_their_mean_size": 4.7}, "r²SCAN+rVV10 against rev-vdW-DF2": {"on_each_member's_sign": {"agree": 5, "disagree": 0, "too_close_to_tell": 1}, "on_each_pair's_order": {"agree": 15, "disagree": 0}, "mean_difference": 0.0217, "mean_absolute_difference_as_percent_of_the_mean_size": 1.8, "mean_absolute_difference_in_changes_between_members_as_percent_of_their_mean_size": 1.8}}}, {"quantity": "the deep state's energy over that on the face, in eV", "methods_and_checks": ["Plane-wave PAW DFT in VASP 6.6.1, with its usual datasets at 450 eV. rev-vdW-DF2 made the structures, from the proposals of the learned potential PET-MAD. RPBE, BEEF-vdW and r²SCAN+rVV10 are single points on those, with all lengths scaled to each one's own lattice. The face is an ideal one, in a small cell with no other defect, and energies are electronic unless they say otherwise. The shallow zone is the first 2 to 3 Å under the face, and the deep one the next as many. The values are for one atom going under, while any others stay on the face. Our check against measurements, mostly quoted ones, had only lone atoms in pure metals, with no halogen and only two on a lattice site. It added the interstitials' zero-point energies. For the deepest H's energy against the enthalpy of solution in the bulk, in 14 cases (H), rev-vdW-DF2 was off by a mean 0.11 eV (24% of their mean size), and by 21% in the changes between them, which met our mark. The first figure is 42% in RPBE, 52% in BEEF-vdW and 23% in r²SCAN+rVV10. For the face's state against the deepest, beside the enthalpy of segregation, in 15 cases (C, S, Si and H), rev-vdW-DF2 was off by a mean 0.29 eV (23% of their mean size), and by 56% in the changes between them, which missed our mark. The first figure is 25% in RPBE, 25% in BEEF-vdW and 30% in r²SCAN+rVV10. Those on a lattice site were off by 0.70 eV (50%) and 0.75 eV (79%), against measurements that we had marked beforehand as weak. For the barriers against measured ones, most of which are of diffusion in the bulk and were set beside the inner hop's, in 15 cases (C, H, N and O), rev-vdW-DF2 was off by a mean 0.24 eV (18% of their mean size), and by 34% in the changes between them, which missed our mark. The first figure is 17% in RPBE, 19% in BEEF-vdW and 19% in r²SCAN+rVV10."], "members": [{"member": "B", "rev-vdW-DF2": 0.11, "RPBE": 0.16, "BEEF-vdW": 0.13, "r²SCAN+rVV10": 0.19}, {"member": "C", "rev-vdW-DF2": -0.03, "RPBE": 0.1, "BEEF-vdW": 0.06, "r²SCAN+rVV10": 0.05}, {"member": "N", "rev-vdW-DF2": 0.23, "RPBE": 0.42, "BEEF-vdW": 0.38, "r²SCAN+rVV10": 0.31}, {"member": "O", "rev-vdW-DF2": 1.2, "RPBE": 1.5, "BEEF-vdW": 1.45, "r²SCAN+rVV10": 1.2}, {"member": "Si", "note": "The deep state isn't the lowest that was found. A structure with one of the film's atoms moved by over 1.5 Å lies 1.38 eV lower, in rev-vdW-DF2 on the structures' mesh, and such structures weren't sought for themselves.", "rev-vdW-DF2": 3.09, "RPBE": 2.94, "BEEF-vdW": 3.06, "r²SCAN+rVV10": 3.1}, {"member": "S", "note": "The shallow state has one of the film's atoms 1.2 Å off its site, so its energy includes that rearrangement.", "rev-vdW-DF2": 3.39, "RPBE": 3.45, "BEEF-vdW": 3.57, "r²SCAN+rVV10": 3.47}, {"member": "Cl", "note": "The shallow state has one of the film's atoms 1.3 Å off its site, so its energy includes that rearrangement.", "rev-vdW-DF2": 5.07, "RPBE": 5.24, "BEEF-vdW": 5.4, "r²SCAN+rVV10": 5.21}], "agreement": {"margin": 0.05, "all methods": {"on_each_member's_sign": {"agree": 6, "disagree": 0, "too_close_to_tell": 1}, "on_each_pair's_order": {"agree": 21, "disagree": 0}}, "RPBE against rev-vdW-DF2": {"on_each_member's_sign": {"agree": 6, "disagree": 0, "too_close_to_tell": 1}, "on_each_pair's_order": {"agree": 21, "disagree": 0}, "mean_difference": 0.107, "mean_absolute_difference_as_percent_of_the_mean_size": 8.0, "mean_absolute_difference_in_changes_between_members_as_percent_of_their_mean_size": 7.0}, "BEEF-vdW against rev-vdW-DF2": {"on_each_member's_sign": {"agree": 6, "disagree": 0, "too_close_to_tell": 1}, "on_each_pair's_order": {"agree": 21, "disagree": 0}, "mean_difference": 0.141, "mean_absolute_difference_as_percent_of_the_mean_size": 8.0, "mean_absolute_difference_in_changes_between_members_as_percent_of_their_mean_size": 6.6}, "r²SCAN+rVV10 against rev-vdW-DF2": {"on_each_member's_sign": {"agree": 6, "disagree": 0, "too_close_to_tell": 1}, "on_each_pair's_order": {"agree": 21, "disagree": 0}, "mean_difference": 0.0671, "mean_absolute_difference_as_percent_of_the_mean_size": 3.6, "mean_absolute_difference_in_changes_between_members_as_percent_of_their_mean_size": 2.3}}}, {"quantity": "the barrier from the face to the shallow state, in eV", "methods_and_checks": ["Plane-wave PAW DFT in VASP 6.6.1, with its usual datasets at 450 eV. rev-vdW-DF2 made the structures, from the proposals of the learned potential PET-MAD. RPBE, BEEF-vdW and r²SCAN+rVV10 are single points on those, with all lengths scaled to each one's own lattice. The face is an ideal one, in a small cell with no other defect, and energies are electronic unless they say otherwise. The shallow zone is the first 2 to 3 Å under the face, and the deep one the next as many. The values are for one atom going under, while any others stay on the face. Our check against measurements, mostly quoted ones, had only lone atoms in pure metals, with no halogen and only two on a lattice site. It added the interstitials' zero-point energies. For the deepest H's energy against the enthalpy of solution in the bulk, in 14 cases (H), rev-vdW-DF2 was off by a mean 0.11 eV (24% of their mean size), and by 21% in the changes between them, which met our mark. The first figure is 42% in RPBE, 52% in BEEF-vdW and 23% in r²SCAN+rVV10. For the face's state against the deepest, beside the enthalpy of segregation, in 15 cases (C, S, Si and H), rev-vdW-DF2 was off by a mean 0.29 eV (23% of their mean size), and by 56% in the changes between them, which missed our mark. The first figure is 25% in RPBE, 25% in BEEF-vdW and 30% in r²SCAN+rVV10. Those on a lattice site were off by 0.70 eV (50%) and 0.75 eV (79%), against measurements that we had marked beforehand as weak. For the barriers against measured ones, most of which are of diffusion in the bulk and were set beside the inner hop's, in 15 cases (C, H, N and O), rev-vdW-DF2 was off by a mean 0.24 eV (18% of their mean size), and by 34% in the changes between them, which missed our mark. The first figure is 17% in RPBE, 19% in BEEF-vdW and 19% in r²SCAN+rVV10."], "members": [{"member": "B", "rev-vdW-DF2": 0.97, "RPBE": 0.99, "BEEF-vdW": 1.01, "r²SCAN+rVV10": 1.01}, {"member": "C", "rev-vdW-DF2": 1.31, "RPBE": 1.35, "BEEF-vdW": 1.35, "r²SCAN+rVV10": 1.38}, {"member": "N", "rev-vdW-DF2": 1.43, "RPBE": 1.45, "BEEF-vdW": 1.45, "r²SCAN+rVV10": 1.5}, {"member": "O", "rev-vdW-DF2": 1.99, "RPBE": 2.17, "BEEF-vdW": 2.16, "r²SCAN+rVV10": 2.03}, {"member": "S", "note": "The shallow state has one of the film's atoms 1.2 Å off its site, so its energy includes that rearrangement.", "rev-vdW-DF2": 3.33, "RPBE": 3.4, "BEEF-vdW": 3.47, "r²SCAN+rVV10": 3.39}], "agreement": {"margin": 0.05, "all methods": {"on_each_member's_sign": {"agree": 5, "disagree": 0}, "on_each_pair's_order": {"agree": 10, "disagree": 0}}, "RPBE against rev-vdW-DF2": {"on_each_member's_sign": {"agree": 5, "disagree": 0}, "on_each_pair's_order": {"agree": 10, "disagree": 0}, "mean_difference": 0.066, "mean_absolute_difference_as_percent_of_the_mean_size": 3.7, "mean_absolute_difference_in_changes_between_members_as_percent_of_their_mean_size": 6.9}, "BEEF-vdW against rev-vdW-DF2": {"on_each_member's_sign": {"agree": 5, "disagree": 0}, "on_each_pair's_order": {"agree": 10, "disagree": 0}, "mean_difference": 0.082, "mean_absolute_difference_as_percent_of_the_mean_size": 4.5, "mean_absolute_difference_in_changes_between_members_as_percent_of_their_mean_size": 7.4}, "r²SCAN+rVV10 against rev-vdW-DF2": {"on_each_member's_sign": {"agree": 5, "disagree": 0}, "on_each_pair's_order": {"agree": 10, "disagree": 0}, "mean_difference": 0.056, "mean_absolute_difference_as_percent_of_the_mean_size": 3.1, "mean_absolute_difference_in_changes_between_members_as_percent_of_their_mean_size": 1.7}}}, {"quantity": "the barrier from the shallow state to the deep state, in eV", "methods_and_checks": ["Plane-wave PAW DFT in VASP 6.6.1, with its usual datasets at 450 eV. rev-vdW-DF2 made the structures, from the proposals of the learned potential PET-MAD. RPBE, BEEF-vdW and r²SCAN+rVV10 are single points on those, with all lengths scaled to each one's own lattice. The face is an ideal one, in a small cell with no other defect, and energies are electronic unless they say otherwise. The shallow zone is the first 2 to 3 Å under the face, and the deep one the next as many. The values are for one atom going under, while any others stay on the face. Our check against measurements, mostly quoted ones, had only lone atoms in pure metals, with no halogen and only two on a lattice site. It added the interstitials' zero-point energies. For the deepest H's energy against the enthalpy of solution in the bulk, in 14 cases (H), rev-vdW-DF2 was off by a mean 0.11 eV (24% of their mean size), and by 21% in the changes between them, which met our mark. The first figure is 42% in RPBE, 52% in BEEF-vdW and 23% in r²SCAN+rVV10. For the face's state against the deepest, beside the enthalpy of segregation, in 15 cases (C, S, Si and H), rev-vdW-DF2 was off by a mean 0.29 eV (23% of their mean size), and by 56% in the changes between them, which missed our mark. The first figure is 25% in RPBE, 25% in BEEF-vdW and 30% in r²SCAN+rVV10. Those on a lattice site were off by 0.70 eV (50%) and 0.75 eV (79%), against measurements that we had marked beforehand as weak. For the barriers against measured ones, most of which are of diffusion in the bulk and were set beside the inner hop's, in 15 cases (C, H, N and O), rev-vdW-DF2 was off by a mean 0.24 eV (18% of their mean size), and by 34% in the changes between them, which missed our mark. The first figure is 17% in RPBE, 19% in BEEF-vdW and 19% in r²SCAN+rVV10."], "members": [{"member": "B", "rev-vdW-DF2": 1.53, "RPBE": 1.53, "BEEF-vdW": 1.55, "r²SCAN+rVV10": 1.63}, {"member": "C", "rev-vdW-DF2": 1.87, "RPBE": 1.86, "BEEF-vdW": 1.87, "r²SCAN+rVV10": 1.99}, {"member": "N", "rev-vdW-DF2": 1.58, "RPBE": 1.52, "BEEF-vdW": 1.54, "r²SCAN+rVV10": 1.73}, {"member": "O", "rev-vdW-DF2": 0.84, "RPBE": 0.76, "BEEF-vdW": 0.8, "r²SCAN+rVV10": 0.93}, {"member": "S", "note": "The shallow state has one of the film's atoms 1.2 Å off its site, so its energy includes that rearrangement.", "rev-vdW-DF2": 1.92, "RPBE": 1.85, "BEEF-vdW": 1.89, "r²SCAN+rVV10": 2.07}], "agreement": {"margin": 0.05, "all methods": {"on_each_member's_sign": {"agree": 5, "disagree": 0}, "on_each_pair's_order": {"agree": 8, "disagree": 0, "too_close_to_tell": 2}}, "RPBE against rev-vdW-DF2": {"on_each_member's_sign": {"agree": 5, "disagree": 0}, "on_each_pair's_order": {"agree": 8, "disagree": 0, "too_close_to_tell": 2}, "mean_difference": -0.044, "mean_absolute_difference_as_percent_of_the_mean_size": 2.8, "mean_absolute_difference_in_changes_between_members_as_percent_of_their_mean_size": 8.8}, "BEEF-vdW against rev-vdW-DF2": {"on_each_member's_sign": {"agree": 5, "disagree": 0}, "on_each_pair's_order": {"agree": 8, "disagree": 0, "too_close_to_tell": 2}, "mean_difference": -0.018, "mean_absolute_difference_as_percent_of_the_mean_size": 1.7, "mean_absolute_difference_in_changes_between_members_as_percent_of_their_mean_size": 6.4}, "r²SCAN+rVV10 against rev-vdW-DF2": {"on_each_member's_sign": {"agree": 5, "disagree": 0}, "on_each_pair's_order": {"agree": 8, "disagree": 0, "too_close_to_tell": 2}, "mean_difference": 0.122, "mean_absolute_difference_as_percent_of_the_mean_size": 7.9, "mean_absolute_difference_in_changes_between_members_as_percent_of_their_mean_size": 6.8}}}]}